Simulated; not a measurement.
{"formula": "LuOs2", "space_group": "P6_3/mmc", "property": "electric field gradients and quadrupole couplings", "method": {"name": "r²SCAN", "program": "dft", "known_error": "These runs use's own PAW data, which differ from the ground state's."}, "notes": ["The gradients are for atoms at rest. Vzz is the tensor's principal value of largest size. A coupling is the size of eQVzz/h, for the isotope's tabulated quadrupole moment Q (Stone, IAEA, INDC(NDS)-0833, 2021). A site's number counts its element's sites in the structure's order.", "Spin–orbit coupling is left out, which can move the gradients at and beside Lu and Os. In our tests it moved some heavy elements' by next to nothing, and Bi's in Bi₂Se₃ by over half."], "caution": "Some of these results are doubtful; see the notes after them.", "structure": {"cell": {"a": 5.25, "c": 8.688}, "sites": [["Lu", "4f", "1/3", "2/3", 0.0659], ["Os", "2a", 0, 0, 0], ["Os", "6h", 0.8271, 0.6542, 0.25]], "relaxed_in": "r²SCAN", "starting_structure": "a calculated one from the Materials Project"}, "values": {"sites": {"Lu": {"Vzz_1e21_V_per_m2": -1.22, "asymmetry": 0.0, "isotope": "175Lu", "quadrupole_coupling_size_MHz": 103, "highest_NQR_line_MHz": 22.1}, "Os1": {"Vzz_1e21_V_per_m2": -20.3, "asymmetry": 0.0, "Vzz_axis": "along c", "isotope": "189Os", "quadrupole_coupling_size_MHz": 422, "highest_NQR_line_MHz": 211}, "Os2": {"Vzz_1e21_V_per_m2": -13.3, "asymmetry": 0.37, "Vzz_axis": "at right angles to c", "isotope": "189Os", "quadrupole_coupling_size_MHz": 278, "highest_NQR_line_MHz": 142}}}, "ground_state": {"method": "r²SCAN", "program": "dft", "energy_above_hull_meV_per_atom": 0, "magnetic_order": "none"}, "notes_on_the_results": {"notes": ["At Os2, a coarser mesh of k-points changes the gradient by 7%.", "By Löwdin's projections in the DFT code, Os1's d orbitals hold 6.95 electrons, and dxy + dx²−y² − (dxz + dyz)/2 − dz² is +0.18, with z along the axis of Vzz; Os2's d orbitals hold 6.92 electrons, and dxy + dx²−y² − (dxz + dyz)/2 − dz² is +0.21, with z along the axis of Vzz. These counts move charge from anions to cations, so they compare only between sites with like neighbours, and to about 0.03 electron. A positive imbalance makes Vzz more positive, but uneven p orbitals, which aren't counted, often outweigh it.", "At Lu, a coarser mesh of k-points may change the gradient by up to a quarter, or by 0.04 × 10²¹ V/m² where it is small.", "We haven't compared a gradient at Os1 and Os2 with measurement, so the known error doesn't cover it."]}, "run_times": {"this_property": ["r²SCAN single point with electric field gradients (12 atoms, 1,152 k-points): 63 s on 4 vCPUs (Intel Xeon).", "r²SCAN single point with electric field gradients on a coarser k-mesh as a check (12 atoms, 600 k-points): 31 s on 4 vCPUs (AMD EPYC).", "r²SCAN single point (12 atoms, 600 k-points): 46 s on 4 vCPUs (AMD EPYC).", "Together these used 9.3 vCPU-minutes."]}}